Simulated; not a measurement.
{"formula": "MgC2O4·2H2O", "space_group": "Fddd", "property": "electric field gradients and quadrupole couplings", "method": {"name": "r²SCAN+rVV10", "program": "dft", "known_error": "In our tests on 74 crystals, 83 quadrupole couplings of various elements lay typically 10% from the measured ones, and within 25% four times in five, though small ones can be far off."}, "notes": ["The gradients are for atoms at rest. Vzz is the tensor's principal value of largest size. A coupling is the size of eQVzz/h, for the isotope's tabulated quadrupole moment Q (Stone, IAEA, INDC(NDS)-0833, 2021). A site's number counts its element's sites in the structure's order.", "Our tests had no ²H. Where water or a CH₃, NH₃ or NH₄ group turns, a measured coupling is an average, and can be far smaller.", "The remaining notes are on the crystal's structure and ground state.", "The gap in r²SCAN+rVV10 is typically 20 to 30% too narrow, by our tests."], "structure": {"origin_choice": 2, "cell": {"a": 5.388, "b": 12.239, "c": 15.294}, "sites": [["Mg", "8a", 0.125, 0.125, 0.125], ["H", "32h", 0.1054, 0.3366, 0.0728], ["C", "16g", 0.125, 0.125, 0.574], ["O", "16f", 0.125, 0.2915, 0.125], ["O", "32h", 0.0828, 0.3723, 0.7872]], "relaxed_in": "r²SCAN+rVV10", "starting_structure": "a measured one from the Crystallography Open Database"}, "values": {"sites": {"Mg": {"Vzz_1e21_V_per_m2": 1.28, "asymmetry": 0.21, "Vzz_axis": "along c", "isotope": "25Mg", "quadrupole_coupling_size_MHz": 6.14, "highest_NQR_line_MHz": 1.83}, "H": {"Vzz_1e21_V_per_m2": 3.5, "asymmetry": 0.13, "isotope": "2H", "quadrupole_coupling_size_MHz": 0.242, "highest_NQR_line_MHz": 0.189}, "C": {"Vzz_1e21_V_per_m2": 3.66, "asymmetry": 0.26}, "O1": {"Vzz_1e21_V_per_m2": -14.1, "asymmetry": 0.75, "isotope": "17O", "quadrupole_coupling_size_MHz": 8.72, "highest_NQR_line_MHz": 2.4}, "O2": {"Vzz_1e21_V_per_m2": -11.7, "asymmetry": 0.64, "isotope": "17O", "quadrupole_coupling_size_MHz": 7.25, "highest_NQR_line_MHz": 2.04}}}, "ground_state": {"method": "r²SCAN+rVV10", "program": "dft", "energy_above_hull_meV_per_atom": 40, "magnetic_order": "none"}, "run_times": {"this_property": ["r²SCAN+rVV10 single point with electric field gradients (26 atoms, 160 k-points): 7 s on 16 vCPUs (AMD EPYC)."]}}